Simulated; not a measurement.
{"formula": "Ag2AuPS4", "space_group": "Fmm2", "property": "spin–orbit splittings at the band edges", "method": {"name": "r²SCAN with spin–orbit coupling", "program": "dft", "known_error": "In our tests on 11 semiconductors with no atom heavier than tellurium, r²SCAN's split-off energies were typically 5% under the measured ones (in Carrier and Wei, arXiv:cond-mat/0403409), while its gaps are usually too narrow, and its spin splittings have had only one test against measurement (Sakano et al., arXiv:1205.3005)."}, "notes": ["The bands, and so the gap, were made self-consistent with spin–orbit coupling, with no atom moved.", "Coordinates of k are in the reciprocal axes of the conventional cell.", "The remaining notes are on the crystal's structure and ground state.", "r²SCAN puts Cu's and Ag's filled d levels too high, so such a compound's gap is typically 0.6 to 1.1 eV too narrow, and can close."], "values": {"r²SCAN_gap_without_the_coupling_eV": 1.37, "r²SCAN_gap_with_the_coupling_eV": 1.37, "valence_top_at": "zone-boundary point k = (1, 0, 0)", "conduction_bottom_at": "near k = (0.01, 0, 0)", "valence_spin_splitting_meV": 0, "valence_spin_splitting_coefficient_α_eV_Å": 0.14, "conduction_spin_splitting_meV": 10, "conduction_spin_splitting_coefficient_α_eV_Å": 0.57}, "structure": {"cell": {"a": 7.624, "b": 8.715, "c": 10.742}, "sites": [["Ag", "8b", 0.25, 0.25, 0], ["Au", "4a", 0, 0, 0.1752], ["P", "4a", 0, 0, 0.7515], ["S", "8c", 0, 0.2011, 0.8431], ["S", "8d", 0.2063, 0, 0.6175]], "relaxed_in": "r²SCAN", "starting_structure": "a calculated one from the Alexandria database"}, "ground_state": {"method": "r²SCAN", "program": "dft", "energy_above_hull_meV_per_atom": 59, "magnetic_order": "none"}, "notes_on_the_results": {"notes": ["Without the coupling, neither edge is a threefold level that lies clear of the other bands, so no split-off energy is given.", "Spins at the valence edge: the band's two branches lie within 1 meV of each other. Near the zone-boundary point k = (1, 0, 0) they part by 2αk, with a linear coefficient α of 0.14 eV Å along [1 0 0] and next to nothing across it. The spins keep mostly to one axis, along [0 1 0]. Their component along it makes up 100% of their squared length, with each direction of k weighted by its splitting squared. Rashba's pattern makes up 46% of the spins' squared length, with the same weights.", "Spins at the conduction edge: the band's two branches lie 9.8 meV apart. The edge lies 0.009 Å⁻¹ from Γ, where time reversal makes them meet, and 2.6 meV lower than the band there. Near Γ they part by 2αk, with a linear coefficient α of 0.57 eV Å along [1 0 0] and next to nothing across it. The spins keep mostly to one axis, along [0 1 0]. Their component along it makes up 100% of their squared length, with each direction of k weighted by its splitting squared. Rashba's pattern makes up 48% of the spins' squared length, with the same weights."]}, "run_times": {"this_property": ["r²SCAN+SOC single point with band energies (8 atoms, 4×4×4 k-mesh, with a search for the band edges over many further k-points): 33 s on 16 vCPUs (AMD EPYC)."]}}